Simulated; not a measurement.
{"formula": "YHfCoAs2", "space_group": "P6_3mc", "property": "band gap under pressure", "method": {"name": "r²SCAN, from cells of slightly less and more volume with the shape and atoms relaxed, at 0 K", "program": "dft", "known_error": "In our tests of r²SCAN on nine mostly stiff crystals without moments, the gap's dE/d ln V was on average 1.0 eV from the measured one and its dE/dP 7 meV per GPa, though a soft crystal's error per GPa can be many times that."}, "notes": ["The slopes leave out spin–orbit coupling, which can change them.", "The remaining notes are on the crystal's structure and ground state.", "r²SCAN puts the magnetic metals Cr, Fe and Co too low in energy beside many of their compounds, so one that has been made can seem unstable, most of all where that element is among its competing phases."], "caution": "Some of these results are doubtful; see the notes after them.", "structure": {"cell": {"a": 4.037, "c": 13.252}, "sites": [["Y", "2b", "1/3", "2/3", 0], ["Hf", "2b", "1/3", "2/3", 0.2605], ["Co", "2a", 0, 0, 0.1797], ["As", "2a", 0, 0, 0.366], ["As", "2b", "1/3", "2/3", 0.6299]], "relaxed_in": "r²SCAN", "starting_structure": "a calculated one, made by putting other elements into a structure from the Materials Project or the Crystallography Open Database and relaxing it with the learned potential PET-OMat"}, "values": {"gap_slope_with_pressure_meV_per_GPa": -6.7, "gap_slope_with_log_volume_eV": 0.81, "least_direct_gap_slope_with_log_volume_eV": 0.83, "hydrostatic_bulk_modulus_GPa": 120}, "ground_state": {"method": "r²SCAN", "program": "dft", "energy_above_hull_meV_per_atom": 41, "band_gap_eV": 0.14, "band_gap_with_spin_orbit_eV": 0.11, "magnetic_order": "none"}, "notes_on_the_results": {"notes": ["With 1% less and more volume (steps of 0.01 in ln V), and the shape and atoms relaxed, the pressure changes by +1.22 and −1.17 GPa, which is a bulk modulus of 120 GPa. Each 1% of volume changes a by 0.27% and c by 0.46%.", "The r²SCAN gap changes by −8 meV when squeezed and by +8 meV when stretched, so dE/d ln V is 0.81 eV and dE/dP is −6.7 meV per GPa.", "The gap stays direct, so the least direct gap has nearly the same slope.", "A slope of under 1 eV in the volume is within the method's error, so even its sign is unsure.", "The remaining notes are on the crystal's structure and ground state.", "In r²SCAN, a gap as narrow as this crystal's is often half the real one, or less."]}, "run_times": {"this_property": ["r²SCAN relaxation in a fixed cell, 5 runs (10 atoms, 243 k-points): from 21 s (1 step) to 39 s (4 steps) on 4 vCPUs (AMD EPYC), summing to 2.5 min.", "r²SCAN single point with band energies, 3 runs (10 atoms, 192 k-points, bands at 82 k-points): 32 to 35 s each on 4 vCPUs (AMD EPYC), summing to 1.7 min.", "Together these used 17 vCPU-minutes."]}}